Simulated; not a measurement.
{"formula": "C6H4BF3O2", "space_group": "P-1", "property": "orbital make-up of the electronic states", "method": {"name": "r²SCAN+rVV10, with Löwdin's projections of the states", "program": "our DFT code", "known_error": "In our tests on 61 crystals, our DFT code and VASP agreed within 0.05 eV on a centre and 1 point on a share nine times in ten, but another choice of orbitals often changes a share by 10 to 60% of itself, and typically moves a centre by 0.1 eV, or by 0.3 for an early metal's d and 0.7 for a metal's p."}, "notes": ["Our DFT code projects the states on free atoms' orbitals, made orthogonal by Löwdin's method, and our own script averages over energy, so counts and shares are approximate.", "A shell's centre is the mean energy of the middle 80% of its filled states, over all its element's atoms, and its marks are the means around their 10% and 90% points. Its count includes its share of the bonds, so a formally empty shell has one too.", "What a shell has below the lowest energy that is counted, as in the 2s bands of N, O and F, is left out, so its count can be short.", "Energies are from the valence-band top, and states are counted down to −12 eV. A shell may have gaps between its marks, so its centre is a mean and needn't be a level. Weight in a distant band can pull a mark far out, and the centre too.", "The shares of the highest filled and the lowest empty state are means over any states that are degenerate with them. Those within 0.3 eV can differ, since a flatter band nearby can outweigh that state.", "The rest of the states lies in shells that aren't named, such as most elements' outer s, or in no orbital, as between the atoms.", "The remaining notes are on the crystal's structure and ground state.", "In a crystal of molecules, the gap in r²SCAN+rVV10 was typically 35 to 45% narrower than by G₀W₀ in our tests."], "values": {"filled_shells": {"C 2p": {"electrons_per_atom": 2.6, "centre_eV": -4.93, "lower_mark_eV": -9.9, "upper_mark_eV": -0.6}, "H 1s": {"electrons_per_atom": 0.5, "centre_eV": -6.36, "lower_mark_eV": -9.6, "upper_mark_eV": -3.2}, "B 2p": {"electrons_per_atom": 1.3, "centre_eV": -5.26, "lower_mark_eV": -8.6, "upper_mark_eV": -2.7}, "O 2p": {"electrons_per_atom": 4.9, "centre_eV": -4.54, "lower_mark_eV": -8.6, "upper_mark_eV": -2.1}, "F 2p": {"electrons_per_atom": 5.2, "centre_eV": -6.04, "lower_mark_eV": -9.2, "upper_mark_eV": -3.1}}, "shares_within_0.3_eV_of_the_valence_band_top_percent": {"C 2p": 83, "F 2p": 15, "O 2p": 1, "the rest": 1}, "shares_within_0.3_eV_of_the_conduction_band_bottom_percent": {"C 2p": 72, "B 2p": 13, "O 2p": 5, "F 2p": 5, "the rest": 4}, "shares_of_the_highest_filled_state_percent": {"C 2p": 86, "F 2p": 12, "O 2p": 1, "the rest": 1}, "shares_of_the_lowest_empty_state_percent": {"C 2p": 73, "B 2p": 13, "F 2p": 5, "O 2p": 4, "the rest": 5}}, "structure": {"cell": {"a": 4.294, "b": 4.957, "c": 15.086, "alpha": 95.73, "beta": 91.25, "gamma": 94.22}, "sites": [["C", "2i", 0.106, 0.4052, 0.2446], ["C", "2i", 0.1246, 0.6421, 0.3905], ["C", "2i", 0.0869, 0.1828, 0.6362], ["C", "2i", 0.1026, 0.4222, 0.7863], ["C", "2i", 0.2221, 0.4344, 0.3317], ["C", "2i", 0.1954, 0.2157, 0.7241], ["H", "2i", 0.1606, 0.0237, 0.5886], ["H", "2i", 0.2398, 0.8542, 0.9146], ["H", "2i", 0.3603, 0.0791, 0.7459], ["H", "2i", 0.4754, 0.2576, 0.9691], ["B", "2i", 0.2411, 0.4477, 0.8837], ["O", "2i", 0.2712, 0.6837, 0.9397], ["O", "2i", 0.3495, 0.22, 0.9133], ["F", "2i", 0.2135, 0.2055, 0.1891], ["F", "2i", 0.2471, 0.672, 0.4735], ["F", "2i", 0.4323, 0.2715, 0.3582]], "relaxed_in": "r²SCAN+rVV10", "starting_structure": "a measured one from the Crystallography Open Database"}, "ground_state": {"method": "r²SCAN+rVV10", "program": "our DFT code", "energy_above_hull_meV_per_atom": 377, "magnetic_order": "none"}, "notes_on_the_results": {"notes": ["The remaining notes are on the crystal's structure and ground state.", "Its volume ends 6% smaller than in the measured structure from which it began. The calculation leaves out thermal and zero-point expansion.", "Another structure of this formula, in space group P2_1/c, made of separate C₆H₄BO₂F₃ molecules whose atoms are bonded differently, lies 24 meV per atom below the crystal."]}, "run_times": {"this_property": ["Our DFT code, r²SCAN+rVV10 single point with density of states (32 atoms, 90 k-points, 572-point k-mesh for the density of states): 55 s on 16 vCPUs (AMD EPYC)."]}}